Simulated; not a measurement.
{"subject": "A step of wet etching: the Ge–Ge bond of GeH(GeH₃)(SiH₃)–GeH₃, attacked in water by F⁻, with 3 further water molecules", "context": "The cluster is a free molecule that stands for one site of SiGe, with no lattice to hold it. The etchant is met in ammonium fluoride and buffered HF. Clusters and etchants are crossed systematically, so this needn't be a workable etch, and one step's rate isn't a film's etch rate.", "cluster_smiles": "[SiH3][GeH:1]([GeH3])[GeH3:2]", "etchant_smiles": "[F-:3]", "numbered_atoms": "1 is the centre, 2 leaves it, and 3 or an atom like it attacks. Protons on N, O, S and halogens are free to move, so the names are of the starting forms.", "total_charge": -1, "method": {"search": "A learned potential (OrbMol-v2), with a correction for the solvent that we fitted to DFT, searched at random for the complexes, intermediates and saddles, with protons passing directly or by way of the other molecules. It kept only paths on which the named etchant breaks the named bond, though a water may bind the centre too, and which leave the cluster's other bonds whole. So an attack by another of the molecules, on another bond or on a capping group may be faster. Most of that search ran on a quicker network that we taught to copy the potential, which then refined the lowest. All structures are closed shells, so no path by way of radicals, or of the solid's own electrons and holes, was searched.", "structures_and_vibrations": "B3LYP-D4 in PySCF, in a C-PCM continuum of water with SMD's radii (but at least 2 Å for metals), then converged the lowest candidates, followed each saddle downhill to both its ends by relaxations in short steps, and gave the vibrations, by differences of its forces. Its basis is def2-SVP on H to F, and def2-TZVP on heavier atoms without the main groups' f functions, with diffuse functions on N, chalcogens and halogens. Every structure, vibration and energy here is from DFT or beyond. ", "energies": "Final energies are single points by PySCF, in the def2-TZVPD basis with density fitting, in SMD's continuum of water at 25 °C, with SMD18's radii for Br and I and at least 2 Å for each metal. Elements past Kr have def2's scalar-relativistic core potentials, and there is no other relativity, no spin–orbit coupling and no counterpoise correction. The second continuum is C-PCM, with 1.2 times the van der Waals radii (1.32 Å for H, and at least 2.4 Å for metals) and no surface tensions. The values in a vacuum are on the same structures. There most ions with two or more negative charges don't bind their last electrons, which only the basis holds in. CCSD(T) is a composite estimate of its basis limit in a vacuum, with ωB97M-V's solvation energy added: Hartree–Fock in quadruple zeta, MP2's correlation extrapolated from triple and quadruple zeta (both by PySCF), and Psi4's DLPNO-CCSD(T) less its local MP2 in triple zeta, with its normal cut-offs, but for a tight one on pairs and looser ones on triples. The bases are jun-cc-pV(n+d)Z for H, B to F and Al to Cl, cc-pwCVnZ for the d block, and aug-cc-pwCVnZ less its highest diffuse shell for the heavier p block, with core potentials from Cu on. The d block's outer cores and the heavier p block's d shells are correlated, and other cores are frozen. On 14 small reactions of ours, the local approximation was 0.014 eV (0.6% of their mean size) from canonical CCSD(T) on average, and at most 0.04 eV (3%), and bound every complex a little too weakly.", "charges_and_bond_orders": "Charges, Wiberg's bond orders (both in intrinsic atomic orbitals) and frontier levels are ωB97M-V's in SMD. Atoms are numbered by their lines in that point's own structure, and angles are in degrees.", "free_energies": "A free energy adds to each method's energy the zero-point and thermal terms of a rigid rotor and harmonic oscillator, with Grimme's free-rotor entropy for soft modes, at 1 mol/L. Each state is the lowest arrangement that was found for it, with no symmetry number or entropy of conformers, so values are for one bond. Changes of conformer and of hydrogen bonds, the moves of protons away from an intermediate's centre or within the reactants' and products' complexes, and a metal's uptake of water are all taken to be fast.", "barriers_and_rates": "The barrier is the largest rise in free energy along the path, from the separate reactants, their complex, or any intermediate that is reached before that rise's top. B3LYP-D4, with estimated thermal terms, judges which minima off the path are so reached. But where such a minimum seemed deep enough to raise the barrier, and its way in lay within about 30 kJ/mol of that top, ωB97M-V at 25 °C settles it for all methods. Every method's barrier is along the path that is lowest by ωB97M-V, which needn't be its own lowest. Rates are Eyring's, with no tunnelling or recrossing. The continuum is that of pure water at 25 °C at every temperature, which is a rough stand-in for a hot or concentrated bath, and its own entropy is counted in the energy. Bringing molecules together costs a gas's entropy here, so a barrier from the separate reactants probably grows too fast with temperature, by roughly 15 kJ/mol in 100 K, and these rates give no reliable activation energy."}, "known_errors": "These calculations missed their check against measurements, in every method. On 31 measured rates of molecules in water, ωB97M-V's barriers are 13 kJ/mol (17%) off on average, which is over a hundredfold in rate. It orders 49 of 53 clearly different pairs of molecules' rates rightly, but its differences are about as far off as the measured ones are large. Against 19 etch rates of Si, Ge and their compounds, each taken as one site's barrier, it's 27 kJ/mol (30%) off, and orders only 16 of 21 clear pairs rightly, so it doesn't predict selectivities. Its 22 activation energies are 30 kJ/mol (51%) too low on average. No molecule tested an oxidation, fluoride's attack on Si, or any bond of Si or Ge but Si–O, and nothing tested HfO₂, ZrO₂, a low-k film or any III–V compound but AlN. For bonds of Ge, ωB97M-V rightly makes SiGe slower than Si in TMAH, but with a barrier 40 kJ/mol (46%) too high. That of Ge in H₂O₂ is 57 (83%) too high, which wrongly makes it slower than Si there, though it really etches far faster. In our own tests, three new searches in place of the one, with an earlier and less thorough way of following them up, moved 102 barriers by 4 kJ/mol (6%) on average, 13 of them by over 10, and by at most 26. Converging and vibrating the structures again in a triple-zeta basis on every atom moved 21 smaller cases' barriers by 1.2 kJ/mol (1.4%) on average, and by at most 4. The forces leave out the grid's response. Adding it, on a finer grid, moved 34 structures' free energies by 0.3 kJ/mol on average (0.4% of a typical barrier), and by at most 3.", "separate_reactants": {"about": "The zero of every level is the cluster alone at 1 mol/L, and the etchant together with its waters at 1 mol/L, each in the continuum.", "cluster": {"centre": "Ge2", "centre's_charge": -0.03, "centre's_neighbours": [{"atoms": "Ge2–Ge4", "group": "GeH₃, which leaves", "length_ang": 2.439, "bond_order": 0.99, "charge": 0.28}, {"atoms": "Ge2–Si1", "group": "SiH₃", "length_ang": 2.389, "bond_order": 1.0, "charge": 0.44, "angle_from_the_leaving_atom": 111}, {"atoms": "Ge2–Ge3", "group": "GeH₃", "length_ang": 2.439, "bond_order": 0.99, "charge": 0.28, "angle_from_the_leaving_atom": 110}, {"atoms": "Ge2–H8", "group": "H", "length_ang": 1.548, "bond_order": 0.96, "charge": -0.06, "angle_from_the_leaving_atom": 109}], "highest_filled_eV": -9.323, "lowest_empty_eV": 1.135}, "etchant_with_its_waters": {"molecules": "F⁻ + 3 H₂O", "highest_filled_eV": -11.043, "imaginary_modes_counted_as_real_per_cm": ["44i"]}}, "mechanism": "direct: no adduct of the new group was found to lie on the path", "lowest_path_found": [{"point": "the reactants' complex", "molecules": "Ge₃SiH₁₀ + F⁻ + 3 H₂O", "free_energy_at_25_C_kJ_per_mol": {"ωB97M-V": 33.9, "PBE0-D3(BJ)": 33.0, "r²SCAN-D4": 33.2, "LC-ωPBE-D3(BJ)": 33.8, "ωB97M-V in C-PCM": 46.6}, "energy_without_thermal_terms_by_ωB97M-V_kJ_per_mol": -25.6, "centre": "Ge2", "centre's_charge": -0.03, "centre's_neighbours": [{"atoms": "Ge2–Ge4", "group": "GeH₃, which leaves", "length_ang": 2.439, "bond_order": 0.99, "charge": 0.28}, {"atoms": "Ge2–Si1", "group": "SiH₃", "length_ang": 2.39, "bond_order": 0.99, "charge": 0.45, "angle_from_the_leaving_atom": 110}, {"atoms": "Ge2–Ge3", "group": "GeH₃", "length_ang": 2.439, "bond_order": 0.99, "charge": 0.28, "angle_from_the_leaving_atom": 110}, {"atoms": "Ge2–H12", "group": "H", "length_ang": 1.548, "bond_order": 0.96, "charge": -0.06, "angle_from_the_leaving_atom": 109}]}, {"point": "held point 1", "what": "No lower saddle was found for this part, in which Ge2–F5 forms and Ge2–Ge4 breaks. In its place this is the structure relaxed with Ge2–Ge4 held apart, from which DFT falls to the bonded side when it's let go.", "force_left_on_that_bond_eV_per_ang": 0.1, "free_energy_at_25_C_kJ_per_mol": {"ωB97M-V": 147.5, "PBE0-D3(BJ)": 156.3, "r²SCAN-D4": 151.6, "LC-ωPBE-D3(BJ)": 171.6, "ωB97M-V in C-PCM": 147.7}, "energy_without_thermal_terms_by_ωB97M-V_kJ_per_mol": 92.3, "centre": "Ge2", "centre's_charge": 0.57, "centre's_neighbours": [{"atoms": "Ge2–Ge4", "group": "GeH₃, which leaves", "length_ang": 4.397, "bond_order": 0, "charge": -0.42}, {"atoms": "Ge2–Si1", "group": "SiH₃", "length_ang": 2.403, "bond_order": 0.97, "charge": 0.42, "angle_from_the_leaving_atom": 63}, {"atoms": "Ge2–Ge3", "group": "GeH₃", "length_ang": 2.441, "bond_order": 0.97, "charge": 0.29, "angle_from_the_leaving_atom": 95}, {"atoms": "Ge2–F5", "group": "F", "length_ang": 1.844, "bond_order": 0.56, "charge": -0.59, "hydrogen_bonds_accepted": 1, "angle_from_the_leaving_atom": 160}, {"atoms": "Ge2–H12", "group": "H", "length_ang": 1.54, "bond_order": 0.94, "charge": -0.08, "angle_from_the_leaving_atom": 75}]}, {"point": "intermediate 1", "what": "an intermediate with the bond broken and a new group on the centre", "molecules": "Ge₂SiH₇F + GeH₃⁻ + 3 H₂O", "free_energy_at_25_C_kJ_per_mol": {"ωB97M-V": 137.7, "PBE0-D3(BJ)": 144.5, "r²SCAN-D4": 139.2, "LC-ωPBE-D3(BJ)": 162.6, "ωB97M-V in C-PCM": 134.4}, "energy_without_thermal_terms_by_ωB97M-V_kJ_per_mol": 79.7, "centre": "Ge2", "centre's_charge": 0.5, "centre's_neighbours": [{"atoms": "Ge2–Ge4", "group": "GeH₃, which leaves", "length_ang": 3.637, "bond_order": 0.07, "charge": -0.32}, {"atoms": "Ge2–Si1", "group": "SiH₃", "length_ang": 2.393, "bond_order": 0.97, "charge": 0.45, "angle_from_the_leaving_atom": 90}, {"atoms": "Ge2–Ge3", "group": "GeH₃", "length_ang": 2.439, "bond_order": 0.97, "charge": 0.27, "angle_from_the_leaving_atom": 80}, {"atoms": "Ge2–F5", "group": "F", "length_ang": 1.895, "bond_order": 0.47, "charge": -0.62, "hydrogen_bonds_accepted": 1, "angle_from_the_leaving_atom": 167}, {"atoms": "Ge2–H12", "group": "H", "length_ang": 1.538, "bond_order": 0.94, "charge": -0.08, "angle_from_the_leaving_atom": 72}]}, {"point": "saddle 1", "what": "Between the two ends of its descents, Ge2–O7 forms and H22 moves from O7 to Ge4.", "unstable_mode_per_cm": "1374i", "that_mode_mostly_changes": ["O7–H22", "Ge4–H22"], "free_energy_at_25_C_kJ_per_mol": {"ωB97M-V": 163.4, "PBE0-D3(BJ)": 169.7, "r²SCAN-D4": 153.7, "LC-ωPBE-D3(BJ)": 178.3, "ωB97M-V in C-PCM": 159.7}, "energy_without_thermal_terms_by_ωB97M-V_kJ_per_mol": 116.4, "centre": "Ge2", "centre's_charge": 0.54, "centre's_neighbours": [{"atoms": "Ge2–Ge4", "group": "GeH₃, which leaves", "length_ang": 4.295, "bond_order": 0, "charge": -0.11}, {"atoms": "Ge2–Si1", "group": "SiH₃", "length_ang": 2.387, "bond_order": 0.97, "charge": 0.42, "angle_from_the_leaving_atom": 69}, {"atoms": "Ge2–Ge3", "group": "GeH₃", "length_ang": 2.435, "bond_order": 0.97, "charge": 0.26, "angle_from_the_leaving_atom": 133}, {"atoms": "Ge2–F5", "group": "F", "length_ang": 2.027, "bond_order": 0.34, "charge": -0.67, "hydrogen_bonds_accepted": 1, "angle_from_the_leaving_atom": 134}, {"atoms": "Ge2–O7", "group": "OH₂", "length_ang": 2.147, "bond_order": 0.36, "charge": -0.77, "hydrogen_bonds_accepted": 1, "angle_from_the_leaving_atom": 43}, {"atoms": "Ge2–H12", "group": "H", "length_ang": 1.538, "bond_order": 0.94, "charge": -0.09, "angle_from_the_leaving_atom": 71}], "other_changing_bonds": [{"atoms": "Ge4–H22", "length_ang": 1.834, "bond_order": 0.57}, {"atoms": "O7–H22", "length_ang": 1.267, "bond_order": 0.37}]}, {"point": "the products' complex", "molecules": "Ge₂SiH₈OF⁻ + GeH₄ + 2 H₂O", "free_energy_at_25_C_kJ_per_mol": {"ωB97M-V": 70.3, "PBE0-D3(BJ)": 89.7, "r²SCAN-D4": 76.8, "LC-ωPBE-D3(BJ)": 78.2, "ωB97M-V in C-PCM": 73.7}, "energy_without_thermal_terms_by_ωB97M-V_kJ_per_mol": 21.7, "centre": "Ge2", "centre's_charge": 0.55, "centre's_neighbours": [{"atoms": "Ge2–Ge4", "group": "GeH₄, which leaves", "length_ang": 4.388, "bond_order": 0, "charge": 0.4}, {"atoms": "Ge2–Si1", "group": "SiH₃", "length_ang": 2.385, "bond_order": 0.97, "charge": 0.41}, {"atoms": "Ge2–Ge3", "group": "GeH₃", "length_ang": 2.434, "bond_order": 0.96, "charge": 0.25}, {"atoms": "Ge2–F5", "group": "F", "length_ang": 2.288, "bond_order": 0.19, "charge": -0.72, "hydrogen_bonds_accepted": 1}, {"atoms": "Ge2–O7", "group": "OH", "length_ang": 1.935, "bond_order": 0.56, "charge": -0.89, "hydrogen_bonds_accepted": 1}, {"atoms": "Ge2–H12", "group": "H", "length_ang": 1.539, "bond_order": 0.94, "charge": -0.09}], "imaginary_modes_counted_as_real_per_cm": ["9i"]}], "barrier": {"at_25_C_kJ_per_mol": {"ωB97M-V": 163.4, "PBE0-D3(BJ)": 169.7, "r²SCAN-D4": 153.7, "LC-ωPBE-D3(BJ)": 178.3, "ωB97M-V in C-PCM": 159.7}, "range_over_the_methods_kJ_per_mol": 24.6, "that_range_as_percent_of_ωB97M-V's_barrier": 15, "by_ωB97M-V_it_runs": "from the separate reactants to saddle 1", "its_parts_by_ωB97M-V_kJ_per_mol": {"energy_in_a_vacuum": 44.0, "the_continuum": 72.4, "zero_point_energy": -8.7, "thermal_enthalpy": 0.1, "minus_T_times_entropy": 55.6}, "the_same_rise_by_the_structures'_B3LYP-D4_kJ_per_mol": 170.5}, "rates": [{"celsius": 25, "barrier_by_ωB97M-V_kJ_per_mol": 163.4, "log10_of_the_rate_per_second_with_1_mol_per_L_of_etchant": {"ωB97M-V": -15.8, "PBE0-D3(BJ)": -16.9, "r²SCAN-D4": -14.1, "LC-ωPBE-D3(BJ)": -18.4, "ωB97M-V in C-PCM": -15.2}, "log10_of_the_dilute_rate_constant_from_the_separate_reactants_by_ωB97M-V_L_per_mol_s": -15.8}, {"celsius": 80, "barrier_by_ωB97M-V_kJ_per_mol": 173.4, "log10_of_the_rate_per_second_with_1_mol_per_L_of_etchant": {"ωB97M-V": -12.8, "PBE0-D3(BJ)": -13.7, "r²SCAN-D4": -11.3, "LC-ωPBE-D3(BJ)": -15.0, "ωB97M-V in C-PCM": -12.2}}], "net_reaction": {"about": "That bond's reaction with the neutral reagent, between separate molecules in the continuum with no explicit water, each at 1 mol/L but for water, which is pure. Against eight measured equilibria, ωB97M-V's net reactions are 28 kJ/mol (109%) too favourable for the four in which HF replaces a borate's OH, and 6 (47%) off on average for the rest. Against the NBS tables (Wagman et al., J. Phys. Chem. Ref. Data 11, Suppl. 2, 1982), ωB97M-V in SMD hydrates a lone HF 14 kJ/mol (43%) too weakly, and a water 4 kJ/mol (16%) too strongly, which by itself makes the side with HF too high.", "smiles": "F + [SiH3][GeH]([GeH3])[GeH3] >> [F][GeH]([SiH3])[GeH3] + [GeH4]", "free_energy_at_25_C_kJ_per_mol": {"ωB97M-V": -14.7, "PBE0-D3(BJ)": 0.7, "r²SCAN-D4": -12.9, "LC-ωPBE-D3(BJ)": -7.9, "CCSD(T)": -2.2, "ωB97M-V in C-PCM": -11.3}, "energy_without_thermal_terms_by_ωB97M-V_kJ_per_mol": -3.1}, "other_saddles_or_held_points": {"about": "These are the structures' own B3LYP-D4 energies, with no thermal terms, above the reactants' complex. None is on the paths above.", "list": [{"between": ["intermediate 1", "an intermediate with the bond broken and a new group on the centre"], "is_a_saddle": false, "energy_kJ_per_mol": 126.9, "changing_bonds_ang": ["Ge–O 3.46"]}, {"between": ["an intermediate with the bond broken and a new group on the centre", "a side reaction's product"], "is_a_saddle": true, "energy_kJ_per_mol": 139.5, "changing_bonds_ang": ["Ge–F 2.16", "Ge–H 1.85", "O–H 1.26"]}]}, "starts_in_the_search": 9117, "series": ["GeH–GeH₃, with SiH₃ or GeH₃ on the centre, in which what changes is the number of GeH₃ groups on the centre", "GeH(GeH₃)(SiH₃)–GeH₃ with each etchant"], "structures_ang": {"the separate cluster": ["Si -0.802 1.005 1.896", "Ge -0.627 -0.116 -0.207", "Ge 0.534 1.290 -1.828", "Ge 0.560 -2.231 0.048", "H -1.515 0.162 2.893", "H -1.540 2.289 1.757", "H 0.556 1.301 2.423", "H -2.052 -0.408 -0.736", "H 0.637 0.581 -3.195", "H 1.963 1.597 -1.334", "H -0.204 2.631 -2.033", "H -0.168 -3.163 1.040", "H 0.675 -2.961 -1.307", "H 1.985 -1.978 0.582"], "the reactants' complex": ["Si -3.518 0.473 -0.669", "Ge -1.174 0.211 -0.284", "Ge -0.192 2.338 0.395", "Ge -0.076 -0.593 -2.307", "F 2.536 -1.338 1.570", "O 1.088 -3.094 0.328", "O 3.512 0.302 -0.179", "O 0.949 -0.034 3.152", "H -4.143 -0.817 -1.067", "H -3.741 1.455 -1.762", "H -4.210 0.969 0.551", "H -0.978 -0.824 0.849", "H 1.343 2.241 0.479", "H -0.731 2.789 1.769", "H -0.551 3.425 -0.641", "H -0.437 0.332 -3.491", "H 1.457 -0.594 -2.146", "H -0.533 -2.024 -2.660", "H 0.230 -2.661 0.203", "H 1.640 -2.413 0.806", "H 3.129 -0.330 0.494", "H 2.738 0.704 -0.599", "H 0.109 0.019 2.671", "H 1.554 -0.537 2.537"], "held point 1": ["Si -0.028 1.409 1.299", "Ge 0.982 -0.719 0.823", "Ge 0.597 -2.499 2.449", "Ge -3.246 -0.251 -0.289", "F 2.785 -0.354 0.953", "O 3.503 1.214 -1.293", "O -0.821 -0.134 -2.707", "O 1.085 1.844 -2.529", "H -1.291 1.196 2.046", "H 0.927 2.145 2.169", "H -0.284 2.199 0.073", "H 0.897 -1.196 -0.638", "H 1.527 -3.690 2.155", "H -0.872 -2.945 2.344", "H 0.871 -1.966 3.867", "H -3.249 -1.089 1.076", "H -3.919 1.047 0.362", "H -4.627 -0.867 -0.819", "H 3.310 0.679 -0.502", "H 2.623 1.393 -1.699", "H -0.353 -0.978 -2.604", "H -1.489 -0.140 -1.966", "H 0.684 2.562 -2.016", "H 0.389 1.139 -2.555"], "intermediate 1": ["Si -0.014 3.180 1.247", "Ge -0.099 1.254 -0.171", "Ge -2.052 -0.205 -0.093", "Ge 0.817 -0.847 2.652", "F -0.359 2.055 -1.868", "O 0.087 0.035 -3.727", "O 0.234 -2.288 -2.183", "O 2.068 -2.387 -0.133", "H -1.070 3.065 2.282", "H 1.313 3.268 1.907", "H -0.243 4.422 0.460", "H 1.248 0.584 -0.487", "H -3.056 0.348 0.937", "H -2.721 -0.245 -1.481", "H -1.648 -1.632 0.318", "H -0.581 -1.030 3.412", "H 0.263 0.442 1.816", "H 1.452 0.088 3.790", "H 0.142 -0.752 -3.139", "H -0.081 0.784 -3.122", "H 0.864 -2.309 -1.421", "H -0.628 -2.498 -1.794", "H 1.739 -2.030 0.732", "H 2.326 -3.301 0.066"], "saddle 1": ["Si -1.693 -0.617 -0.712", "Ge 0.446 -0.863 0.318", "Ge 2.506 -0.282 -0.843", "Ge -2.209 1.367 2.852", "F 0.461 -2.758 -0.401", "O 0.344 2.812 -1.070", "O 0.340 1.132 1.106", "O 1.021 -3.011 -2.979", "H -2.653 -1.576 -0.104", "H -1.562 -0.946 -2.156", "H -2.248 0.754 -0.589", "H 0.550 -1.416 1.750", "H 3.333 -1.541 -1.180", "H 2.177 0.445 -2.164", "H 3.370 0.662 0.018", "H -2.084 1.444 4.421", "H -3.223 0.168 2.716", "H -3.183 2.578 2.593", "H 0.851 2.320 -1.732", "H 0.352 2.225 -0.274", "H 1.095 1.318 1.690", "H -0.680 1.260 1.845", "H 0.820 -2.919 -2.015", "H 1.869 -2.556 -3.091"], "the products' complex": ["Si 0.323 0.359 1.935", "Ge 0.967 -1.002 0.085", "Ge -0.720 -1.691 -1.528", "Ge -1.295 2.426 -1.461", "F -0.080 -2.538 1.420", "O -2.612 -2.615 1.831", "O 2.007 0.226 -0.988", "O 3.858 1.449 0.536", "H 0.676 1.790 1.717", "H -1.142 0.284 2.164", "H 1.012 -0.088 3.176", "H 2.158 -1.955 0.292", "H -0.618 -0.871 -2.836", "H -0.561 -3.185 -1.895", "H -2.144 -1.497 -0.966", "H -1.559 3.772 -0.763", "H -1.475 1.278 -0.456", "H -2.280 2.244 -2.629", "H -3.005 -2.235 1.032", "H -1.624 -2.572 1.662", "H 0.145 2.410 -2.004", "H 1.439 0.912 -1.373", "H 3.368 2.081 1.083", "H 3.162 1.018 -0.034"]}, "run_times": ["search by a learned potential (OrbMol-v2) plus a model of solvation (24 atoms): 868 s on 32 vCPUs (AMD EPYC).", "convergence of saddles, with the descents to their ends, by B3LYP-D4 in C-PCM water, in PySCF, 4 runs (24 atoms): 535 to 1,837 s each on 8 vCPUs (AMD EPYC, Intel Xeon).", "relaxation of the lowest candidates by B3LYP-D4 in C-PCM water, in PySCF, 3 runs (24 atoms): 434 to 546 s each on 8 vCPUs (Intel Xeon).", "vibrations by B3LYP-D4 in C-PCM water, in PySCF, 6 runs (14 to 24 atoms): 206 to 1,010 s each on 16 vCPUs (AMD EPYC, Intel Xeon).", "search by a learned potential (OrbMol-v2) plus a model of solvation, 3 runs (10 to 14 atoms): 20 to 170 s each on 16 vCPUs (AMD EPYC, Intel Xeon).", "relaxation of the lowest candidates by B3LYP-D4 in C-PCM water, in PySCF, 5 runs (2 to 14 atoms): 12 to 149 s each on 4 vCPUs (AMD EPYC, Intel Xeon).", "vibrations by B3LYP-D4 in C-PCM water, in PySCF, 4 runs (2 to 11 atoms): 7 to 341 s each on 4 vCPUs (AMD EPYC, Intel Xeon).", "search by a learned potential (OrbMol-v2) plus a model of solvation, 2 runs (2 to 5 atoms): 11 to 15 s each on 4 vCPUs (AMD EPYC).", "def2-TZVPD single points in PySCF, in four functionals in SMD water, and in ωB97M-V also in C-PCM and a vacuum, 10 runs (2 to 24 atoms): 11 to 981 s each on 4 vCPUs (AMD EPYC, Intel Xeon)."]}